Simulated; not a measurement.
{"formula": "PuZrAs2", "space_group": "R-3m", "property": "relaxed structure and formation energy", "method": {"name": "r²SCAN", "program": "dft", "known_error": "On compounds of Pa to Cm in our tests, with or without rVV10, it missed over 50 measured formation enthalpies by 0.07 to 0.08 eV per atom and 147 volumes by 2.2% on average."}, "notes": ["A learned potential took the relaxation's first steps, and DFT finished it. No distortion of lower symmetry was looked for, except any that an order of spins or orbitals brings, so the crystal may be unstable against one.", "The values with spin–orbit coupling rest on a further run, with no atom moved and the spins started along c. All the others leave it out. With Pa to Cm we haven't tested the coupling's effect on the formation energy against measurement, and it can differ much between functionals and between programs.", "The hull is built from a list of measured and predicted phases of these elements, in the same method. Most of those were relaxed by a learned potential and then loosely by DFT, which in a few left the potential's cell as it was.", "In our tests the cohesive energies of 22 transition metals missed by 0.4 eV per atom on average, and a compound carries its elements' errors in proportion.", "In our tests the cohesive energies of Th to Cm missed by up to 1 eV per atom.", "The density takes Pu's mass number as 244.", "Our list of phases has no other structure of this formula, so none was compared.", "A partly filled 5f shell has several states in r²SCAN, and a calculation can end in one that is up to 0.1 eV per atom above the lowest, with another gap and another ranking of the magnetic orders. In our tests, r²SCAN's volumes for metals with moments on plutonium ran from 6% too small to 10% too large.", "The moments on plutonium are the spins alone, without the orbital moment, which opposes the spin and is usually as large or larger. The real moments on plutonium, and their order, may be quite different, and in many such metals they vanish. With five 5f electrons plutonium's real moment is about 1 μB at most, and with six it is zero, so a larger spin here doesn't mean a larger real moment.", "Plutonium has no stable isotope, so this crystal is radioactive.", "r²SCAN can give a metal moments that are too large, or that the real one lacks, and can choose the wrong order."], "caution": "Some of these results are doubtful; see the notes after them.", "structure": {"cell": {"a": 3.965, "c": 19.941}, "sites": [["Pu", "3a", 0, 0, 0], ["Zr", "3b", 0, 0, 0.5], ["As", "6c", 0, 0, 0.244]], "relaxed_in": "r²SCAN", "before_relaxation": {"source": "a calculated one from the Alexandria database", "space_group": "R-3m", "cell": {"a": 3.982, "c": 19.716}, "sites": [["Pu", "3a", 0, 0, 0], ["Zr", "3b", 0, 0, 0.5], ["As", "6c", 0, 0, 0.2453]]}}, "values": {"formation_energy_eV_per_atom": -1.439, "energy_above_hull_meV_per_atom": 0, "cohesive_energy_eV_per_atom": 5.11, "band_gap_eV": 0.0, "states_at_fermi_level_per_eV_per_atom": 0.18, "unenhanced_sommerfeld_coefficient_mJ_per_K2_per_mol_of_atoms": 0.42, "density_g_per_cm3": 8.9, "volume_Å3_per_atom": 22.62, "magnetic_order": "antiferromagnetic", "kind_of_order_is_decided_in_this_method": true, "net_moment_μB_per_formula_unit": 0.0, "formation_energy_with_spin_orbit_eV_per_atom": -1.431, "band_gap_with_spin_orbit_eV": 0.0, "states_at_fermi_level_with_spin_orbit_per_eV_per_atom": 0.16, "dimensions_of_bonding": 3, "is_polar": false, "nearest_neighbours_Å": {"Zr–As": 2.76, "Pu–As": 2.9}, "neighbours": {"Pu": "6 As at 2.90 Å [PuAs₆ octahedron, angles 86 to 94°]", "Zr": "6 As at 2.76 Å [ZrAs₆ octahedron]", "As": "3 Zr at 2.76 Å and 3 Pu at 2.90 Å"}, "shortest_distances_of_other_pairs_Å": {"Pu–Pu": 3.96, "Zr–Zr": 3.96}, "lowest_mixture_of_other_formulas": [{"formula": "Pu3ZrAs4", "space_group": "P2/c", "share_of_atoms": 0.667, "formation_energy_eV_per_atom": -1.417, "structure_is_from": "Alexandria"}, {"formula": "ZrAs", "space_group": "P6_3/mmc", "share_of_atoms": 0.333, "formation_energy_eV_per_atom": -1.332, "structure_is_from": "the Materials Project"}], "energy_above_that_mixture_meV_per_atom": -50}, "notes_on_the_results": {"notes": ["The states at the Fermi level are averaged over about 0.1 eV. Its bands overlap so little that this average may be what gives it most of them, so they and the Sommerfeld coefficient are only rough.", "Through its 6 As, Pu shares edges with 6 Pu and 6 Zr, and corners with 6 Zr. Through its 6 As, Zr shares edges with 6 Pu and 6 Zr, and corners with 6 Pu.", "The formation energy is relative to distorted δ-Pu (not its usual form, antiferromagnetic in r²SCAN, unlike the real metal), ω-Zr (lower in r²SCAN than its usual form) and black As (not its usual form).", "The relaxed crystal is itself among the listed phases, one from Alexandria.", "It has no gap, as the valence and conduction bands overlap, by at least 0.18 eV. DFT can miss strong correlation in the 5f bands of plutonium, so the real states at the Fermi level may be quite different.", "With spin–orbit coupling it has no gap, as the valence and conduction bands overlap by at least 0.06 eV. Without it there is none, as they overlap by at least 0.18 eV. The two overlaps come from different k-points, so a change in them needn't all be the coupling's.", "Its bands, in r²SCAN, touch or overlap only slightly, and that functional can close a real gap."]}, "run_times": {"relaxation_and_ground_state": ["The learned potential PET-OMat, first guess at the structure, which DFT may not use (4 atoms): 10 s on 4 vCPUs (AMD EPYC).", "r²SCAN single point, 7 runs (spin-polarised): from 14 s (4 atoms, 108 k-points) to 2.6 min (8 atoms, 196 k-points, light settings) on 4 vCPUs (Intel Xeon), summing to 6.5 min.", "r²SCAN single point, 3 runs (spin-polarised): from 28 s (8 atoms, 675 k-points) to 2.5 min (16 atoms, 128 k-points, light settings) on 16 vCPUs (Intel Xeon), summing to 4.6 min.", "r²SCAN relaxation (4 atoms, 500 k-points, spin-polarised, 7 steps): 2.5 min on 4 vCPUs (Intel Xeon).", "r²SCAN relaxation, 3 runs (spin-polarised): from 54 s (8 atoms, 256 k-points, 5 steps) to 39 min (16 atoms, 120 k-points, 6 steps) on 16 vCPUs (Intel Xeon), summing to 43 min.", "r²SCAN relaxation, with its SCF unconverged (16 atoms, 120 k-points, spin-polarised): 3.5 min on 16 vCPUs (Intel Xeon).", "r²SCAN single point with band energies, 4 runs (8 atoms, 675 k-points, spin-polarised): from 19 s (bands at 18 k-points) to 57 s (bands at 496 k-points) on 16 vCPUs (Intel Xeon), summing to 2.1 min.", "r²SCAN single point with density of states (8 atoms, 121 k-points, 968-point k-mesh for the density of states, spin-polarised): 11 s on 16 vCPUs (Intel Xeon).", "r²SCAN+SOC single point with density of states (8 atoms, 121 k-points, 968-point k-mesh for the density of states): 1.9 min on 16 vCPUs (Intel Xeon).", "r²SCAN+SOC single point with band energies (8 atoms, 121 k-points, bands at 10 k-points): 92 s on 16 vCPUs (Intel Xeon).", "Together these used 16 vCPU-hours."]}}